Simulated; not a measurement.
{"material": "amorphous SiO₂/largely crystalline HfO₂ with an oxide layer of 50% B and 50% Pa, at 3.6×10¹⁴ cations/cm²", "family": "thinner and thicker dipole layers between amorphous silica and largely crystalline hafnia", "design": {"dopant": "Pa", "codopant": "B", "share": 50, "cations": 4}, "added_cations_1e14_per_cm2": {"B": 1.81, "Pa": 1.81}, "method": "Learned potentials made this structure. NEP89 quenched the two films, and PET-MAD relaxed them, and then, with every mass set to 25 u, melted the middle of the stack at 5000 K, held it at 3200 K for 4.5 ps, cooled it to 1400 K in 9 ps and then to 100 K, and relaxed it. r²SCAN at 500 eV (PAW, Γ point, dipole correction) then relaxed it for up to 12 steps, towards 0.12 eV/Å. Atoms tagged 0 stayed where the potentials put them, and those tagged 2 moved as one body. The undoped stacks' and crystalline oxides' values were calculated beforehand in the DFT code, with the same PAW files. A threshold shift is the vacuum step of a blank, which is the same stack with a layer of HfO₂, less this stack's. The blank's layer has as many cations as this one. What HSE06 adds to the blank is taken from a blank with eight. No cell was tested for whether bonds still join the silica to the hafnia.", "check_against_measurements": "At this dose the method failed its check. With La, Al and Y, mean shifts from the blank were 0.165 V off, where predicting no shift gives 0.166, though the three came out in the measured order. From the stack with no layer, which wasn't the check's zero, they were 0.05 V off. The measured values were interpolated or scaled from other doses, and the other elements and quantities are unchecked at this one. No measured shift was compared for B. No measured shift was compared for Pa.", "limits": "There is no silicon channel, gate metal or fixed charge, and the layer was put at the interface by hand. The potentials have no explicit long-range electrostatics. PET-MAD's energies favour large dipoles more than r²SCAN's do, so it probably exaggerates differences between layers. The slab's free faces can set its gap. The melt's height is fixed by an assumed volume for each oxide, which the added thickness mostly repeats.", "note": "This is one small glass. Its step scatters from glass to glass by 0.6 to 1.2 V, depending on the layer, so only the mean of many is a prediction. A state's shares are as the DFT code divides it among the atoms, and another division would give other shares.", "zero_of_the_shifts": "The blank only adds HfO₂ to HfO₂, which should shift nothing, yet its vacuum step lies 0.21 ± 0.05 V from that of the stack with no layer, for an unknown cause. So the zero of these shifts is unsure by about that much, and those from the blank were mostly more negative than the measured ones.", "threshold_shift_of_all_cells_V": {"mean": -0.231, "standard_error": 0.065, "cells": 126, "mean_from_the_stack_with_no_layer": -0.014}, "r2SCAN": {"vacuum_step_hafnia_less_silica_eV": -1.622, "slab_gap_eV": 2.849, "highest_filled_state_shares": {"Si": 0.02, "O": 0.95, "Hf": 0.02, "Pa": 0.01, "B": 0.0}, "lowest_empty_state_shares": {"Si": 0.0, "O": 0.12, "Hf": 0.01, "Pa": 0.87, "B": 0.0}, "threshold_shift_V": -0.336, "largest_force_left_eV_per_angstrom": 0.102, "dopants": {"B": {"effective_coordination_number": 2.99, "oxygen_bond_angstrom": 1.366, "share_of_its_oxygens_on_Si": 0.83, "share_of_its_oxygens_on_Hf": 0.17}, "Pa": {"effective_coordination_number": 5.16, "oxygen_bond_angstrom": 2.171, "share_of_its_oxygens_on_Si": 0.38, "share_of_its_oxygens_on_Hf": 0.69}}, "Si_O_Si_bridges": 40, "oxygens_on_one_Si": 16, "O_O_bonds": 0}, "structure_from_the_learned_potentials": {"cell_angstrom": [10.5, 10.5, 28.0], "elements": "Si Si Si O Si O Si O O O O Si Si Si Si O O Si O Si Si O O Si O Si O O Si O O Si O Si O Si Si O Si Si Si O O O O O O O O Si O O O O Si O O O O O O O O O O O O O O O O O O Hf Hf O O O O O O O O O Hf O O O O O O O O Hf O O O Hf O Hf O O Hf O Hf Hf Hf O O O Hf O O Hf Hf O O Hf O O Hf Hf O O O Hf Hf O O Hf Hf O Hf O O O O Hf Hf O O Hf O O O Pa O O O O O O B Pa O B", "tags": "101111000111011101011101101001101000010001110000010101001001000001010111211112112111222122212111221211221122222222112222112121111211212112121221111111111111", "positions_angstrom": [[3.684, 5.646, 11.121], [4.583, 10.281, 6.338], [6.083, 6.799, 11.55], [1.239, 2.659, 11.912], [9.736, 9.093, 13.735], [8.314, 4.018, 10.318], [7.96, 3.932, 8.724], [3.571, 0.845, 5.58], [2.392, 4.998, 7.842], [3.777, 2.33, 11.733], [6.032, 6.887, 9.916], [3.59, 6.364, 15.413], [2.43, 1.911, 6.097], [2.356, 1.547, 11.516], [4.932, 2.897, 10.735], [2.717, 0.903, 10.034], [4.439, 0.126, 7.941], [6.108, 1.221, 12.71], [9.932, 1.533, 7.596], [8.533, 5.196, 11.426], [9.14, 9.982, 10.865], [4.565, 6.605, 12.064], [4.771, 2.489, 9.119], [1.549, 0.381, 14.163], [5.559, 10.352, 11.985], [3.667, 1.329, 8.742], [3.243, 6.461, 9.816], [2.744, 3.464, 5.669], [8.448, 7.494, 6.895], [5.042, 5.961, 14.859], [1.978, 0.372, 12.586], [3.612, 7.319, 6.625], [2.378, 5.098, 11.839], [7.721, 10.218, 6.156], [0.664, 5.128, 5.976], [2.115, 6.365, 8.674], [6.062, 6.389, 8.364], [6.527, 8.196, 12.221], [2.249, 4.91, 6.217], [8.604, 1.15, 8.45], [9.87, 1.815, 5.992], [4.759, 4.486, 10.705], [10.124, 8.834, 10.294], [8.963, 6.517, 10.578], [9.361, 3.34, 5.655], [0.924, 1.578, 5.528], [7.606, 2.42, 8.265], [9.434, 7.773, 8.173], [8.337, 8.736, 5.854], [9.93, 7.381, 9.636], [4.711, 6.505, 7.503], [6.274, 2.322, 11.494], [7.852, 10.403, 7.769], [7.538, 9.725, 10.798], [9.651, 4.77, 6.399], [9.295, 4.494, 7.971], [0.728, 6.467, 9.445], [6.132, 10.405, 5.811], [3.072, 6.178, 5.569], [3.516, 5.423, 16.786], [4.128, 8.732, 6.039], [7.008, 7.414, 7.589], [8.808, 6.131, 6.064], [6.715, 4.896, 8.353], [2.352, 7.602, 7.635], [9.541, 3.382, 16.978], [8.712, 0.802, 5.413], [9.65, 10.018, 12.406], [2.51, 1.845, 7.724], [9.207, 0.818, 9.932], [7.101, 5.65, 12.078], [9.469, 4.864, 12.72], [8.561, 1.728, 22.514], [3.098, 6.86, 18.354], [5.529, 8.862, 16.822], [3.745, 7.817, 16.268], [1.96, 8.647, 18.597], [8.531, 3.479, 20.559], [7.435, 0.643, 13.487], [7.492, 4.861, 15.283], [0.876, 8.714, 22.587], [4.481, 8.676, 18.789], [7.199, 4.947, 18.142], [1.309, 6.858, 16.998], [4.685, 5.217, 21.043], [8.564, 8.721, 22.523], [8.528, 10.468, 20.567], [1.934, 5.216, 18.819], [5.805, 3.47, 20.747], [3.315, 1.721, 22.526], [8.534, 6.979, 20.558], [3.934, 1.781, 18.967], [0.561, 6.973, 20.758], [3.418, 3.697, 18.358], [2.399, 6.049, 14.401], [9.64, 5.255, 18.884], [3.316, 8.712, 22.514], [7.275, 6.97, 22.14], [1.58, 0.328, 17.441], [9.941, 5.225, 21.045], [5.304, 1.852, 13.939], [4.535, 5.295, 18.977], [7.269, 3.474, 22.14], [3.282, 6.95, 20.566], [8.029, 6.895, 18.258], [0.274, 1.764, 16.821], [9.941, 8.72, 21.056], [3.275, 10.474, 20.569], [3.276, 3.461, 20.56], [3.314, 5.208, 22.52], [9.942, 1.722, 21.052], [0.874, 1.723, 22.582], [0.872, 5.222, 22.578], [7.272, 10.472, 22.148], [3.25, 10.409, 18.487], [4.844, 3.226, 16.797], [0.553, 3.472, 20.761], [2.026, 10.468, 22.157], [6.126, 8.718, 22.571], [0.554, 10.47, 20.774], [8.296, 3.33, 18.522], [5.898, 5.033, 16.412], [6.12, 5.221, 22.569], [1.66, 3.186, 17.326], [8.562, 5.229, 22.51], [0.482, 4.988, 17.385], [9.059, 5.786, 14.575], [0.608, 1.578, 14.817], [9.22, 6.854, 16.659], [2.024, 6.964, 22.15], [8.324, 0.088, 18.51], [0.165, 4.86, 15.24], [4.684, 1.722, 21.049], [9.664, 8.645, 18.843], [6.122, 1.727, 22.572], [9.789, 1.687, 18.941], [4.54, 0.17, 16.981], [4.692, 8.716, 21.047], [4.211, 1.729, 15.49], [5.8, 10.471, 20.763], [9.573, 0.024, 16.913], [2.025, 3.468, 22.148], [5.807, 6.966, 20.749], [6.302, 6.952, 17.082], [6.308, 9.87, 15.249], [0.426, 8.757, 17.098], [2.898, 0.318, 15.002], [8.554, 9.525, 14.754], [2.93, 3.115, 14.612], [7.215, 1.688, 18.268], [9.622, 7.502, 13.685], [7.2, 8.978, 18.086], [6.522, 9.429, 11.658], [1.565, 4.157, 13.523], [0.668, 9.485, 14.494], [7.391, 10.196, 14.505]]}, "structure_after_r2SCAN": {"cell_angstrom": [10.5, 10.5, 28.0], "elements": "Si Si Si O Si O Si O O O O Si Si Si Si O O Si O Si Si O O Si O Si O O Si O O Si O Si O Si Si O Si Si Si O O O O O O O O Si O O O O Si O O O O O O O O O O O O O O O O O O Hf Hf O O O O O O O O O Hf O O O O O O O O Hf O O O Hf O Hf O O Hf O Hf Hf Hf O O O Hf O O Hf Hf O O Hf O O Hf Hf O O O Hf Hf O O Hf Hf O Hf O O O O Hf Hf O O Hf O O O Pa O O O O O O B Pa O B", "tags": "101111000111011101011101101001101000010001110000010101001001000001010111211112112111222122212111221211221122222222112222112121111211212112121221111111111111", "positions_angstrom": [[3.682, 5.648, 11.08], [4.583, 10.281, 6.338], [6.064, 6.826, 11.545], [1.214, 2.704, 11.76], [9.66, 9.1, 13.596], [8.28, 4.013, 10.32], [7.96, 3.932, 8.724], [3.571, 0.845, 5.58], [2.392, 4.998, 7.842], [3.757, 2.295, 11.685], [6.043, 6.889, 9.917], [3.329, 6.47, 15.195], [2.43, 1.911, 6.097], [2.313, 1.561, 11.425], [4.92, 2.902, 10.723], [2.706, 0.867, 9.991], [4.439, 0.126, 7.941], [6.12, 1.278, 12.689], [9.932, 1.533, 7.596], [8.51, 5.217, 11.375], [9.112, 9.982, 10.806], [4.549, 6.602, 12.038], [4.771, 2.489, 9.119], [1.396, 0.461, 14.008], [5.593, 10.408, 11.956], [3.667, 1.329, 8.742], [3.262, 6.489, 9.79], [2.744, 3.464, 5.669], [8.448, 7.494, 6.895], [4.793, 6.068, 14.671], [1.835, 0.381, 12.444], [3.612, 7.319, 6.625], [2.354, 5.068, 11.722], [7.721, 10.218, 6.156], [0.664, 5.128, 5.976], [2.115, 6.365, 8.674], [6.062, 6.389, 8.364], [6.473, 8.23, 12.222], [2.249, 4.91, 6.217], [8.604, 1.15, 8.45], [9.87, 1.815, 5.992], [4.764, 4.492, 10.69], [10.129, 8.836, 10.295], [8.934, 6.523, 10.526], [9.361, 3.34, 5.655], [0.924, 1.578, 5.528], [7.606, 2.42, 8.265], [9.434, 7.773, 8.173], [8.337, 8.736, 5.854], [9.937, 7.387, 9.624], [4.711, 6.505, 7.503], [6.278, 2.374, 11.478], [7.852, 10.403, 7.769], [7.524, 9.666, 10.732], [9.651, 4.77, 6.399], [9.295, 4.494, 7.971], [0.735, 6.468, 9.458], [6.132, 10.405, 5.811], [3.072, 6.178, 5.569], [3.164, 5.526, 16.548], [4.128, 8.732, 6.039], [7.008, 7.414, 7.589], [8.808, 6.131, 6.064], [6.715, 4.896, 8.353], [2.352, 7.602, 7.635], [9.294, 3.526, 16.738], [8.712, 0.802, 5.413], [9.581, 10.105, 12.346], [2.51, 1.845, 7.724], [9.191, 0.834, 9.927], [7.125, 5.712, 12.109], [9.483, 4.872, 12.636], [8.268, 1.884, 22.254], [2.824, 7.005, 18.115], [5.288, 8.964, 16.636], [3.505, 7.917, 16.058], [1.684, 8.797, 18.367], [8.238, 3.634, 20.299], [7.441, 0.722, 13.488], [7.29, 4.95, 15.092], [0.584, 8.87, 22.327], [4.201, 8.811, 18.556], [6.934, 5.088, 17.934], [1.048, 7.015, 16.778], [4.393, 5.372, 20.784], [8.272, 8.876, 22.263], [8.236, 10.623, 20.307], [1.662, 5.362, 18.612], [5.513, 3.625, 20.487], [3.023, 1.876, 22.266], [8.241, 7.134, 20.298], [3.637, 1.923, 18.701], [0.268, 7.128, 20.498], [3.145, 3.849, 18.118], [2.172, 6.154, 14.144], [9.37, 5.412, 18.637], [3.024, 8.867, 22.254], [6.982, 7.125, 21.88], [1.313, 0.434, 17.157], [9.648, 5.38, 20.785], [5.282, 1.926, 13.888], [4.264, 5.466, 18.71], [6.977, 3.629, 21.88], [2.989, 7.105, 20.306], [7.778, 7.025, 18.035], [0.006, 1.898, 16.583], [9.648, 8.875, 20.796], [2.983, 10.629, 20.309], [2.984, 3.616, 20.3], [3.022, 5.363, 22.26], [9.649, 1.877, 20.792], [0.582, 1.878, 22.322], [0.579, 5.378, 22.318], [6.98, 10.627, 21.888], [2.985, 10.553, 18.228], [4.616, 3.392, 16.61], [0.261, 3.627, 20.501], [1.733, 10.623, 21.897], [5.833, 8.873, 22.311], [0.262, 10.625, 20.514], [8.033, 3.47, 18.265], [5.683, 5.156, 16.186], [5.828, 5.376, 22.309], [1.393, 3.301, 17.122], [8.269, 5.384, 22.25], [0.252, 5.126, 17.174], [8.878, 5.892, 14.443], [0.429, 1.667, 14.595], [8.98, 6.97, 16.415], [1.732, 7.119, 21.89], [8.034, 0.236, 18.252], [-0.01, 4.973, 15.067], [4.392, 1.877, 20.789], [9.385, 8.794, 18.59], [5.83, 1.882, 22.313], [9.511, 1.833, 18.688], [4.336, 0.293, 16.779], [4.4, 8.871, 20.787], [4.032, 1.887, 15.315], [5.508, 10.626, 20.503], [9.296, 0.179, 16.68], [1.732, 3.623, 21.888], [5.514, 7.122, 20.489], [6.084, 7.077, 16.84], [6.236, 9.905, 15.141], [0.166, 8.895, 16.896], [2.76, 0.453, 14.814], [8.445, 9.417, 14.616], [2.753, 3.216, 14.405], [6.955, 1.838, 17.977], [9.589, 7.518, 13.455], [6.918, 9.097, 17.93], [6.511, 9.446, 11.618], [1.353, 4.235, 13.335], [0.55, 9.55, 14.405], [7.34, 10.206, 14.429]]}, "run_times": ["melt and quench of 2 cells with the learned potential PET-MAD, 64 runs (156 atoms): 2,902 to 4,770 s each on 4 vCPUs (AMD EPYC).", "r²SCAN relaxation, 127 runs (156 atoms): 248 to 3,036 s each on 16 vCPUs (AMD EPYC, Intel Xeon).", "HSE06 single point, 4 runs (156 atoms): 382 to 562 s each on 16 vCPUs (AMD EPYC)."]}